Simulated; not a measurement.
{"formula": "CeH2Cl6", "space_group": "C2/c", "property": "electric field gradients and quadrupole couplings", "method": {"name": "r²SCAN+rVV10", "program": "dft", "known_error": "In our tests on 74 crystals, 83 quadrupole couplings of various elements lay typically 10% from the measured ones, and within 25% four times in five, though small ones can be far off."}, "notes": ["The gradients are for atoms at rest. Vzz is the tensor's principal value of largest size. A coupling is the size of eQVzz/h, for the isotope's tabulated quadrupole moment Q (Stone, IAEA, INDC(NDS)-0833, 2021). A site's number counts its element's sites in the structure's order.", "Spin–orbit coupling is left out, which can move the gradients at and beside Ce. In our tests it moved some heavy elements' by next to nothing, and Bi's in Bi₂Se₃ by over half.", "Our tests had no ²H.", "The remaining notes are on the crystal's structure and ground state.", "The gap of a halide in r²SCAN+rVV10 is typically 25 to 35% too narrow, by our tests."], "structure": {"cell": {"a": 12.496, "b": 10.941, "c": 6.461, "beta": 99.42}, "sites": [["Ce", "4e", 0, 0.1249, 0.25], ["H", "8f", 0.1236, 0.4793, 0.4639], ["Cl", "8f", 0.1177, 0.0686, 0.6237], ["Cl", "8f", 0.1312, 0.263, 0.1112], ["Cl", "8f", 0.1273, 0.4049, 0.6204]], "relaxed_in": "r²SCAN+rVV10", "starting_structure": "a calculated one from the Alexandria database"}, "values": {"sites": {"Ce": {"Vzz_1e21_V_per_m2": -9.03, "asymmetry": 0.31}, "H": {"Vzz_1e21_V_per_m2": 2.42, "asymmetry": 0.01, "isotope": "2H", "quadrupole_coupling_size_MHz": 0.167, "highest_NQR_line_MHz": 0.126}, "Cl1": {"Vzz_1e21_V_per_m2": -5.06, "asymmetry": 0.53, "Vzz_axis": "at 90° to its shortest bond (to Ce)", "isotope": "35Cl", "quadrupole_coupling_size_MHz": 9.99, "highest_NQR_line_MHz": 5.23}, "Cl2": {"Vzz_1e21_V_per_m2": 2.99, "asymmetry": 0.12, "Vzz_axis": "towards a neighbouring Ce", "isotope": "35Cl", "quadrupole_coupling_size_MHz": 5.91, "highest_NQR_line_MHz": 2.96}, "Cl3": {"Vzz_1e21_V_per_m2": 30.4, "asymmetry": 0.1, "Vzz_axis": "towards a neighbouring H", "isotope": "35Cl", "quadrupole_coupling_size_MHz": 60.0, "highest_NQR_line_MHz": 30.1}}}, "ground_state": {"method": "r²SCAN+rVV10", "program": "dft", "energy_above_hull_meV_per_atom": 48, "magnetic_order": "none"}, "notes_on_the_results": {"notes": ["By Löwdin's projections, Cl1's p orbital along the axis of Vzz holds 1.84 electrons, and the two across it 1.73 each on average; Cl2's p orbital along the axis of Vzz holds 1.69 electrons, and the two across it 1.80 each on average; Cl3's p orbital along the axis of Vzz holds 1.39 electrons, and the two across it 1.97 each on average. These counts move charge from anions to cations, so they compare only between sites with like neighbours, and to about 0.03 electron. In our tests such counts followed large changes of a gradient, but not always those of about 10%."]}, "run_times": {"this_property": ["r²SCAN+rVV10 single point with electric field gradients (18 atoms, 90 k-points): 1.7 min on 16 vCPUs (Intel Xeon).", "r²SCAN+rVV10 single point (18 atoms, 90 k-points): 43 s on 16 vCPUs (Intel Xeon).", "Together these used 38 vCPU-minutes."]}}